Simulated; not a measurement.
{"formula": "LaPdAgZn", "space_group": "R3m", "property": "relaxed structure and formation energy", "method": {"name": "r²SCAN", "program": "dft", "known_error": "On alloys and other crystals with few anions or none in our tests, it missed measured formation enthalpies by 0.05 eV per atom and volumes by 1.5% on average. Its competing phases and elements may have used any of our builds. Put on one zero, their energies agreed within 0.13 meV per atom in nine of ten, but about one magnetic run in fifty ended in another state."}, "notes": ["A learned potential took the relaxation's first steps, and DFT finished it. No distortion of lower symmetry was looked for, except any that an order of spins or orbitals brings, so the crystal may be unstable against one.", "The hull is built from a list of measured and predicted phases of these elements, in the same method. Most of those were relaxed by a learned potential and then loosely by DFT, which in a few left the potential's cell as it was.", "In our tests the cohesive energies of 22 transition metals missed by 0.4 eV per atom on average, and a compound carries its elements' errors in proportion.", "The states at the Fermi level are averaged over about 0.1 eV.", "The formation energy is relative to double hcp La, fcc Pd (ferromagnetic in r²SCAN, unlike the real metal; the moments lower that metal by about 10 meV per Pd atom), fcc Ag and hcp Zn.", "Our list of phases has no other structure of this formula, so none was compared."], "values": {"formation_energy_eV_per_atom": -0.508, "energy_above_hull_meV_per_atom": 63, "cohesive_energy_eV_per_atom": 3.6, "band_gap_eV": 0.0, "states_at_fermi_level_per_eV_per_atom": 0.53, "unenhanced_sommerfeld_coefficient_mJ_per_K2_per_mol_of_atoms": 1.24, "density_g_per_cm3": 8.04, "volume_Å3_per_atom": 21.62, "magnetic_order": "none", "dimensions_of_bonding": 3, "is_polar": true, "nearest_neighbours_Å": {"Pd–Zn": 2.63, "Ag–Zn": 2.74, "La–Ag": 3.08}, "neighbours": {"La": "4 Ag (1 at 3.08 and 3 at 3.19 Å), 4 Pd (1 at 3.12 and 3 at 3.17 Å) and 3 Zn at 3.41 Å", "Pd": "3 Zn at 2.63 Å, 3 Ag at 2.89 Å and 4 La (1 at 3.12 and 3 at 3.17 Å)", "Ag": "3 Zn at 2.74 Å, 3 Pd at 2.89 Å and 4 La (1 at 3.08 and 3 at 3.19 Å)", "Zn": "3 Pd at 2.63 Å, 3 Ag at 2.74 Å and 3 La at 3.41 Å"}, "lowest_mixture_of_other_formulas": [{"formula": "La3Pd4Zn4", "space_group": "Immm", "share_of_atoms": 0.624, "formation_energy_eV_per_atom": -0.721, "structure_is_from": "the Materials Project"}, {"formula": "La14Ag51", "space_group": "P-6", "share_of_atoms": 0.319, "formation_energy_eV_per_atom": -0.253, "structure_is_from": "the Materials Project"}, {"formula": "LaPd2Zn3", "space_group": "P6/mmm", "share_of_atoms": 0.04, "formation_energy_eV_per_atom": -0.64, "structure_is_by_analogy": true}, {"formula": "La6Pd13Zn4", "space_group": "Im-3m", "share_of_atoms": 0.017, "formation_energy_eV_per_atom": -0.825, "structure_is_from": "the Materials Project"}], "energy_above_that_mixture_meV_per_atom": 63}, "structure": {"cell": {"a": 4.499, "c": 14.798}, "sites": [["La", "3a", 0, 0, 0], ["Pd", "3a", 0, 0, 0.2106], ["Ag", "3a", 0, 0, 0.7919], ["Zn", "3a", 0, 0, 0.5169]], "relaxed_in": "r²SCAN", "before_relaxation": {"source": "a calculated one from the Alexandria database", "space_group": "R3m", "cell": {"a": 4.562, "c": 14.609}, "sites": [["La", "3a", 0, 0, 0], ["Pd", "3a", 0, 0, 0.2124], ["Ag", "3a", 0, 0, 0.7892], ["Zn", "3a", 0, 0, 0.5169]]}}, "notes_on_the_results": {"notes": ["No lower state came from starting with parallel or opposed spins."]}, "run_times": {"relaxation_and_ground_state": ["The learned potential PET-MAD, first guess at the structure, which DFT may not use (4 atoms): 10 s on 4 vCPUs (AMD EPYC).", "r²SCAN single point, 7 runs: from 10 s (4 atoms, 100 k-points, spin-polarised) to 29 s (8 atoms, 256 k-points, spin-polarised, light settings) on 4 vCPUs (Intel Xeon), summing to 1.8 min.", "r²SCAN single point, 2 runs (8 atoms, spin-polarised, light settings): 22 s (216 k-points) and 26 s (256 k-points) on 16 vCPUs (Intel Xeon).", "r²SCAN relaxation (4 atoms, 675 k-points, 6 steps): 33 s on 4 vCPUs (Intel Xeon).", "r²SCAN relaxation (4 atoms, 2,700 k-points, 4 steps): 17 s on 16 vCPUs (Intel Xeon).", "r²SCAN single point with band energies (4 atoms, 675 k-points, bands at 264 k-points): 36 s on 4 vCPUs (Intel Xeon).", "Together these used 30 vCPU-minutes."]}}